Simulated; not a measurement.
{"formula": "ScHfPt4Ga2", "space_group": "P-6m2", "property": "plasma frequency and Fermi velocity", "method": {"name": "r²SCAN", "program": "The DFT code and BoltzTraP2 26.3.1", "known_error": "In our tests on 28 metals, its plasma frequencies missed the measured ones by 13% in the median and were mostly too high, most of all in the magnets Fe and FeSn, at 1.7 and 2.6 times the measured."}, "notes": ["BoltzTraP2 interpolated the bands from 150 irreducible k-points. The sums over the Fermi surface are at 300 K, without spin–orbit coupling. The plasma frequency is Drude's, unscreened. All electrons are taken to have one mean free path λ, which isn't calculated. Correlations that make electrons heavier are left out."], "structure": {"cell": {"a": 4.264, "c": 8.654}, "sites": [["Sc", "1a", 0, 0, 0], ["Hf", "1d", "1/3", "2/3", 0.5], ["Pt", "2g", 0, 0, 0.3415], ["Pt", "2h", "1/3", "2/3", 0.1642], ["Ga", "2i", "2/3", "1/3", 0.2394]], "relaxed_in": "r²SCAN", "starting_structure": "a calculated one from the Open Quantum Materials Database"}, "values": {"plasma_frequency_eV": 4.64, "rms_fermi_velocity_1e5_m_per_s": 5.64, "resistivity_times_mean_free_path_1e-16_ohm_m2": 14.1, "lowest_plasma_frequency_eV": 2.85, "highest_plasma_frequency_eV": 5.31, "resistivity_times_mean_free_path_along_best_axis_1e-16_ohm_m2": 10.8, "resistivity_times_mean_free_path_along_worst_axis_1e-16_ohm_m2": 36.9}, "ground_state": {"method": "r²SCAN", "program": "dft", "energy_above_hull_meV_per_atom": 11, "magnetic_order": "none"}, "notes_on_the_results": {"notes": ["The plasma frequency is 5.31 eV in the ab plane and 2.85 along c, with a root mean square of 4.64. On their own k-mesh, these sums have 0.44 states per eV and atom at the Fermi level.", "The resistivity times λ is 10.8 × 10⁻¹⁶ Ω m² in the ab plane and 36.9 along c, with a harmonic mean of 14.1."]}, "run_times": {"this_property": ["r²SCAN single point with band energies, 2 runs (8 atoms, 405 k-points): 15 s (bands at 64 k-points) and 22 s (bands at 150 k-points) on 4 vCPUs (AMD EPYC).", "r²SCAN single point with band energies (8 atoms, 405 k-points, bands at 320 k-points): 13 s on 16 vCPUs (AMD EPYC).", "BoltzTraP2, band interpolation and Boltzmann transport, 2 runs (8 atoms, 5 bands): 9 s (64 irreducible k-points) and 10 s (150 irreducible k-points) on 4 vCPUs (AMD EPYC).", "Together these used 7.2 vCPU-minutes."]}}